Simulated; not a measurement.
{"material": "Sr(111) on YF₃(010) (β-YF₃ structure)", "family": "metal films on ceramics with which they would react", "design": {"metal": "Sr(111)", "substrate": "YF3(010)"}, "interface": "Sr(111) on YF₃(010) (β-YF₃ structure)", "metal_structure": "fcc", "model": "A clean film on a clean face, at 0 K. It is strained to a common cell with at least six of its atoms to a layer, and never to a smaller one or a multiple of that, even where the two lattices match, so it usually meets the face at many different sites. The work of adhesion is the work to part them, or twice the metal's surface energy if that is less. The contact angle follows from it by the Young–Dupré equation.", "method": "r²SCAN+rVV10 with PAW at 450 eV, in the DFT code. The learned potential PET-MAD searched for the face's reconstruction and the film's placing, and DFT relaxed the lowest that it found, with the ceramic's lower half held and the film's outer layers rigid. There is no dipole correction. Each material's crystal and surface energy, and an insulator's band edges, were calculated once beforehand, and aren't among this design's timed runs.", "check_against_measurements": {"summary": "This method failed its check. On 45 pairs that would react, changes in the work of adhesion were 1.3 J/m² from those of liquid drops, mostly read at second hand, where 0.45 was allowed and predicting none gives 0.94. Under half of the large changes had the right sign. The drops' works were divided by 0.78, for temperature. A real drop lies on the products of its reaction, while this film lies on the unreacted crystal. The angle was not scored, and the height and any barrier are unchecked.", "properties": {}}, "work_of_adhesion_J_per_m2": 0.55, "work_to_part_J_per_m2": 0.55, "work_to_part_before_sides_relax_J_per_m2": 0.67, "work_to_part_by_PET_MAD_J_per_m2": 0.65, "contact_angle_degrees": 74, "metal_surface_energy_J_per_m2": 0.43, "ceramic_surface_energy_mean_of_both_faces_J_per_m2": 0.81, "first_layer_above_highest_ceramic_atom_angstrom": 2.29, "first_layer_to_nearest_ceramic_atom": {"Sr–F": {"least_angstrom": 2.43, "mean_angstrom": 2.47}, "Sr–Y": {"least_angstrom": 3.74, "mean_angstrom": 4.04}}, "in_the_top_angstrom_of_a_cell_of_the_bare_face": "2 F", "area_angstrom2": 110.7, "film_principal_strains": [0.0423, -0.0481], "angle_as_laid_between_film_shortest_in_plane_bond_and_face_shortest_repeat_degrees": 0.0, "k_mesh": [6, 1, 1], "electron_barrier_with_HSE06_edges_eV": 2.11, "ceramic_HSE06_gap_on_its_mesh_eV": 10.32, "barrier_range_over_the_middle_atoms_eV": 0.22, "barrier_definition": "The bulk's HSE06 conduction edge, lined up on the electrostatic potential at the slab's middle atoms, less the slab's r²SCAN+rVV10 Fermi level. The range is the span of those atoms' line-ups. That span is between single sites of a thin, relaxed slab, and isn't the mean's error. In 173 test designs the innermost atoms alone moved the mean by at most about 0.25 eV.", "bulk_HSE06_and_r2SCAN_edges_seconds_on_16_CPUs": 31, "crystals": ["YF₃ is indexed in Pnma, with a = 6.364 Å, b = 6.838 Å, c = 4.347 Å, as DFT relaxed it. It started from the Crystallography Open Database's entry 4124705, which PET-MAD relaxed first."], "structure_relaxed_by_PET_MAD": {"cell_angstrom": [[4.347, 0.0, 0.0], [0.0, 25.457, 0.0], [0.0, 0.0, 36.777]], "elements": ["F", "F", "F", "F", "F", "F", "F", "F", "Y", "Y", "Y", "Y", "Y", "Y", "Y", "Y", "F", "F", "F", "F", "F", "F", "F", "F", "F", "F", "F", "F", "F", "F", "F", "F", "F", "F", "F", "F", "F", "F", "F", "F", "Y", "Y", "Y", "Y", "Y", "Y", "Y", "Y", "F", "F", "F", "F", "F", "F", "F", "F", "F", "F", "F", "F", "F", "F", "F", "F", "F", "F", "F", "F", "F", "F", "F", "F", "Y", "Y", "Y", "Y", "Y", "Y", "Y", "Y", "F", "F", "F", "F", "F", "F", "F", "F", "F", "F", "F", "F", "F", "F", "F", "F", "F", "F", "F", "F", "F", "F", "F", "F", "Y", "Y", "Y", "Y", "Y", "Y", "Y", "Y", "F", "F", "F", "F", "F", "F", "F", "F", "F", "F", "F", "F", "F", "F", "F", "F", "Sr", "Sr", "Sr", "Sr", "Sr", "Sr", "Sr", "Sr", "Sr", "Sr", "Sr", "Sr", "Sr", "Sr", "Sr", "Sr", "Sr", "Sr", "Sr", "Sr", "Sr", "Sr", "Sr", "Sr", "Sr", "Sr", "Sr", "Sr"], "positions_angstrom": [[3.74, 1.011, 5.5], [3.74, 7.376, 5.5], [3.74, 13.74, 5.5], [3.74, 20.104, 5.5], [2.777, 4.194, 5.5], [2.777, 10.558, 5.5], [2.777, 16.922, 5.5], [2.777, 23.287, 5.5], [3.997, 5.563, 6.757], [3.997, 11.927, 6.757], [3.997, 18.291, 6.757], [3.997, 24.656, 6.757], [2.52, 2.38, 6.757], [2.52, 8.745, 6.757], [2.52, 15.109, 6.757], [2.52, 21.474, 6.757], [0.452, 3.318, 6.714], [0.452, 9.683, 6.714], [0.452, 16.047, 6.714], [0.452, 22.411, 6.714], [1.718, 0.136, 6.714], [1.718, 6.5, 6.714], [1.718, 12.865, 6.714], [1.718, 19.229, 6.714], [2.73, 4.236, 8.074], [2.73, 10.6, 8.074], [2.73, 16.964, 8.074], [2.73, 23.329, 8.074], [3.788, 1.054, 8.074], [3.788, 7.418, 8.074], [3.788, 13.782, 8.074], [3.788, 20.147, 8.074], [1.644, 2.139, 8.891], [1.644, 8.503, 8.891], [1.644, 14.868, 8.891], [1.644, 21.232, 8.891], [0.527, 5.321, 8.892], [0.527, 11.685, 8.892], [0.527, 18.05, 8.892], [0.527, 24.414, 8.892], [0.281, 0.831, 10.19], [0.281, 7.196, 10.19], [0.281, 13.56, 10.19], [0.281, 19.924, 10.19], [1.89, 4.013, 10.19], [1.89, 10.378, 10.19], [1.89, 16.742, 10.19], [1.89, 23.106, 10.19], [3.969, 3.042, 10.198], [3.969, 9.407, 10.198], [3.969, 15.771, 10.198], [3.969, 22.136, 10.198], [2.55, 6.225, 10.198], [2.55, 12.589, 10.198], [2.55, 18.953, 10.198], [2.55, 25.318, 10.198], [0.514, 5.308, 11.468], [0.514, 11.672, 11.468], [0.514, 18.037, 11.468], [0.514, 24.401, 11.468], [1.66, 2.126, 11.468], [1.66, 8.49, 11.468], [1.66, 14.855, 11.468], [1.66, 21.219, 11.468], [3.855, 1.041, 12.426], [3.85, 7.406, 12.424], [3.855, 13.768, 12.405], [3.855, 20.144, 12.406], [2.667, 4.221, 12.428], [2.668, 10.586, 12.421], [2.676, 16.955, 12.389], [2.671, 23.319, 12.42], [4.093, 5.492, 13.612], [4.093, 11.858, 13.605], [4.094, 18.23, 13.582], [4.101, 24.582, 13.61], [2.427, 2.307, 13.615], [2.424, 8.68, 13.614], [2.432, 15.041, 13.579], [2.43, 21.405, 13.603], [0.366, 3.282, 13.71], [0.362, 9.651, 13.707], [0.371, 16.019, 13.68], [0.375, 22.381, 13.696], [1.811, 0.099, 13.708], [1.807, 6.469, 13.711], [1.807, 12.833, 13.688], [1.812, 19.202, 13.683], [2.69, 4.194, 15.009], [2.685, 10.584, 15.001], [2.688, 16.946, 14.926], [2.71, 23.28, 15.002], [3.831, 1.001, 15.007], [3.829, 7.388, 14.997], [3.826, 13.755, 14.969], [3.831, 20.121, 14.98], [1.656, 2.095, 15.877], [1.659, 8.498, 15.881], [1.662, 14.839, 15.822], [1.661, 21.182, 15.859], [0.516, 5.289, 15.875], [0.509, 11.674, 15.87], [0.505, 18.024, 15.826], [0.539, 24.354, 15.876], [0.312, 0.78, 17.078], [0.303, 7.196, 17.064], [0.299, 13.589, 17.044], [0.307, 19.883, 17.058], [1.866, 3.987, 17.086], [1.864, 10.401, 17.09], [1.885, 16.738, 16.987], [1.898, 23.046, 17.08], [3.939, 3.026, 17.262], [3.928, 9.431, 17.244], [3.898, 15.779, 17.153], [3.962, 22.1, 17.259], [2.578, 6.232, 17.249], [2.558, 12.653, 17.253], [2.599, 18.934, 17.224], [2.6, 25.28, 17.259], [0.537, 5.362, 18.482], [0.504, 11.801, 18.489], [0.628, 17.968, 18.476], [0.585, 24.358, 18.494], [1.621, 2.108, 18.486], [1.594, 8.568, 18.5], [1.486, 15.071, 18.494], [1.638, 21.15, 18.487], [6.48, 27.221, 20.882], [4.511, 23.692, 20.852], [2.227, 45.526, 20.737], [6.24, 34.185, 20.945], [4.261, 30.7, 20.876], [4.719, 41.808, 20.494], [4.04, 37.642, 20.797], [4.403, 28.343, 24.324], [6.81, 24.745, 24.307], [4.899, 46.598, 24.291], [3.954, 35.606, 24.334], [6.358, 31.944, 24.348], [3.137, 42.982, 24.169], [5.872, 39.307, 24.141], [6.738, 29.51, 27.775], [4.875, 25.873, 27.775], [3.012, 22.236, 27.775], [6.117, 36.783, 27.775], [4.254, 33.146, 27.775], [5.496, 44.057, 27.775], [3.633, 40.42, 27.775], [6.945, 27.085, 31.277], [5.082, 23.448, 31.277], [3.219, 45.269, 31.277], [6.324, 34.359, 31.277], [4.461, 30.722, 31.277], [5.703, 41.632, 31.277], [3.84, 37.995, 31.277]]}, "structure_relaxed_by_DFT": {"cell_angstrom": [[4.347, 0.0, 0.0], [0.0, 25.457, 0.0], [0.0, 0.0, 36.777]], "elements": ["F", "F", "F", "F", "F", "F", "F", "F", "Y", "Y", "Y", "Y", "Y", "Y", "Y", "Y", "F", "F", "F", "F", "F", "F", "F", "F", "F", "F", "F", "F", "F", "F", "F", "F", "F", "F", "F", "F", "F", "F", "F", "F", "Y", "Y", "Y", "Y", "Y", "Y", "Y", "Y", "F", "F", "F", "F", "F", "F", "F", "F", "F", "F", "F", "F", "F", "F", "F", "F", "F", "F", "F", "F", "F", "F", "F", "F", "Y", "Y", "Y", "Y", "Y", "Y", "Y", "Y", "F", "F", "F", "F", "F", "F", "F", "F", "F", "F", "F", "F", "F", "F", "F", "F", "F", "F", "F", "F", "F", "F", "F", "F", "Y", "Y", "Y", "Y", "Y", "Y", "Y", "Y", "F", "F", "F", "F", "F", "F", "F", "F", "F", "F", "F", "F", "F", "F", "F", "F", "Sr", "Sr", "Sr", "Sr", "Sr", "Sr", "Sr", "Sr", "Sr", "Sr", "Sr", "Sr", "Sr", "Sr", "Sr", "Sr", "Sr", "Sr", "Sr", "Sr", "Sr", "Sr", "Sr", "Sr", "Sr", "Sr", "Sr", "Sr"], "positions_angstrom": [[3.74, 1.011, 5.5], [3.74, 7.376, 5.5], [3.74, 13.74, 5.5], [3.74, 20.104, 5.5], [2.777, 4.194, 5.5], [2.777, 10.558, 5.5], [2.777, 16.922, 5.5], [2.777, 23.287, 5.5], [3.997, 5.563, 6.757], [3.997, 11.927, 6.757], [3.997, 18.291, 6.757], [3.997, 24.656, 6.757], [2.52, 2.38, 6.757], [2.52, 8.745, 6.757], [2.52, 15.109, 6.757], [2.52, 21.474, 6.757], [0.452, 3.318, 6.714], [0.452, 9.683, 6.714], [0.452, 16.047, 6.714], [0.452, 22.411, 6.714], [1.718, 0.136, 6.714], [1.718, 6.5, 6.714], [1.718, 12.865, 6.714], [1.718, 19.229, 6.714], [2.73, 4.236, 8.074], [2.73, 10.6, 8.074], [2.73, 16.964, 8.074], [2.73, 23.329, 8.074], [3.788, 1.054, 8.074], [3.788, 7.418, 8.074], [3.788, 13.782, 8.074], [3.788, 20.147, 8.074], [1.644, 2.139, 8.891], [1.644, 8.503, 8.891], [1.644, 14.868, 8.891], [1.644, 21.232, 8.891], [0.527, 5.321, 8.892], [0.527, 11.685, 8.892], [0.527, 18.05, 8.892], [0.527, 24.414, 8.892], [0.281, 0.831, 10.19], [0.281, 7.196, 10.19], [0.281, 13.56, 10.19], [0.281, 19.924, 10.19], [1.89, 4.013, 10.19], [1.89, 10.378, 10.19], [1.89, 16.742, 10.19], [1.89, 23.106, 10.19], [3.969, 3.042, 10.198], [3.969, 9.407, 10.198], [3.969, 15.771, 10.198], [3.969, 22.136, 10.198], [2.55, 6.225, 10.198], [2.55, 12.589, 10.198], [2.55, 18.953, 10.198], [2.55, 25.318, 10.198], [0.514, 5.308, 11.468], [0.514, 11.672, 11.468], [0.514, 18.037, 11.468], [0.514, 24.401, 11.468], [1.66, 2.126, 11.468], [1.66, 8.49, 11.468], [1.66, 14.855, 11.468], [1.66, 21.219, 11.468], [3.837, 1.053, 12.348], [3.831, 7.42, 12.348], [3.837, 13.78, 12.324], [3.838, 20.158, 12.328], [2.681, 4.235, 12.349], [2.679, 10.6, 12.343], [2.69, 16.973, 12.309], [2.687, 23.331, 12.344], [4.066, 5.528, 13.625], [4.066, 11.888, 13.612], [4.075, 18.275, 13.587], [4.078, 24.62, 13.626], [2.448, 2.344, 13.631], [2.44, 8.717, 13.632], [2.457, 15.08, 13.574], [2.455, 21.445, 13.617], [0.372, 3.315, 13.626], [0.367, 9.686, 13.621], [0.376, 16.053, 13.59], [0.384, 22.41, 13.614], [1.801, 0.129, 13.623], [1.791, 6.505, 13.627], [1.794, 12.871, 13.602], [1.804, 19.236, 13.596], [2.687, 4.227, 14.921], [2.682, 10.618, 14.917], [2.681, 16.981, 14.83], [2.71, 23.306, 14.919], [3.828, 1.032, 14.92], [3.821, 7.423, 14.912], [3.826, 13.789, 14.87], [3.838, 20.142, 14.895], [1.647, 2.108, 15.776], [1.639, 8.516, 15.784], [1.654, 14.863, 15.714], [1.662, 21.191, 15.764], [0.516, 5.314, 15.773], [0.516, 11.7, 15.767], [0.514, 18.031, 15.732], [0.541, 24.369, 15.773], [0.297, 0.781, 17.064], [0.276, 7.204, 17.046], [0.293, 13.605, 16.988], [0.31, 19.878, 17.054], [1.862, 3.992, 17.074], [1.848, 10.41, 17.09], [1.909, 16.748, 16.941], [1.909, 23.047, 17.064], [3.955, 3.029, 17.076], [3.93, 9.453, 17.07], [3.906, 15.78, 16.949], [3.989, 22.091, 17.077], [2.544, 6.242, 17.073], [2.538, 12.685, 17.075], [2.597, 18.932, 17.027], [2.576, 25.275, 17.072], [0.484, 5.344, 18.331], [0.46, 11.841, 18.341], [0.644, 17.938, 18.336], [0.541, 24.329, 18.336], [1.658, 2.083, 18.328], [1.596, 8.533, 18.345], [1.46, 15.068, 18.356], [1.699, 21.115, 18.333], [6.459, 27.24, 20.703], [4.476, 23.767, 20.687], [2.241, 45.644, 20.597], [6.25, 34.133, 20.752], [4.3, 30.657, 20.706], [5.002, 41.77, 20.435], [4.048, 37.615, 20.653], [4.403, 28.288, 24.199], [6.818, 24.715, 24.176], [4.878, 46.606, 24.155], [3.97, 35.559, 24.195], [6.4, 31.887, 24.198], [3.16, 42.989, 24.005], [5.942, 39.271, 24.011], [6.722, 29.513, 27.642], [4.859, 25.877, 27.642], [2.996, 22.24, 27.642], [6.101, 36.787, 27.642], [4.238, 33.15, 27.642], [5.48, 44.06, 27.642], [3.617, 40.424, 27.642], [6.929, 27.089, 31.144], [5.066, 23.452, 31.144], [3.203, 45.273, 31.144], [6.308, 34.362, 31.144], [4.445, 30.726, 31.144], [5.687, 41.636, 31.144], [3.824, 37.999, 31.144]]}, "notes_on_the_results": {"warnings": ["By PET-MAD's energies of known phases, these two would react, by 0.21 eV an atom. This is their contact before any new phase has grown."]}, "run_times": ["search of a film's placings with PET-MAD (156 atoms): 137 s on 16 vCPUs (Intel Xeon).", "r²SCAN+rVV10 relaxation of a slab, 5 runs (28 to 156 atoms): 30 to 601 s each on 16 vCPUs (AMD EPYC, Intel Xeon).", "r²SCAN+rVV10 levels of a slab (156 atoms): 110 s on 16 vCPUs (AMD EPYC)."]}